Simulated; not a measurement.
{"formula": "Pb2ZrF8", "space_group": "Pnma", "property": "infrared spectrum", "method": {"name": "r²SCAN, from the harmonic vibrations at Γ and the Born charges", "program": "dft", "known_error": "In our tests of r²SCAN on 200 measured infrared and Raman lines of 41 crystals, half of the frequencies were within 1.6% and nine in ten within 7%, soft ones worst, but no intensity was compared with a measurement."}, "notes": ["By symmetry, the optical modes are 19Ag + 14B1g + 19B2g + 14B3g, seen in Raman spectra alone; 18B1u + 13B2u + 18B3u, seen in infrared spectra alone; and 14Au, seen in neither.", "Only a few kinds of bond are examined in naming a mode's motion, so it may also stretch others.", "The lines are at their harmonic, transverse frequencies, and a negative one is imaginary. Stability away from Γ wasn't calculated. Intensities are areas, averaged over directions and for a mole of the formula as it's written. A relative one has the largest as 100, and is null where symmetry forbids the line. Brackets give the direction of the field that is absorbed. Only the main shares of the kinetic energy are given.", "The values leave out spin–orbit coupling.", "The remaining notes are on the crystal's structure and ground state.", "The gap of a halide in r²SCAN is typically 25 to 35% too narrow, by our tests.", "With spin–orbit coupling a gap in r²SCAN is usually too narrow, so it needn't be nearer the real one than the gap without."], "caution": "Some of these results are doubtful; see the notes after them.", "structure": {"cell": {"a": 9.584, "b": 5.474, "c": 11.628}, "sites": [["Pb", "4c", 0.0313, 0.25, 0.1673], ["Pb", "4c", 0.151, 0.25, 0.5601], ["Zr", "4c", 0.2587, 0.25, 0.8598], ["F", "4c", 0.3517, 0.25, 0.0262], ["F", "4c", 0.3566, 0.25, 0.6862], ["F", "8d", 0.093, 0.0183, 0.3597], ["F", "8d", 0.1421, 0.0038, 0.9622], ["F", "8d", 0.1476, 0.0093, 0.7512]], "relaxed_in": "r²SCAN", "starting_structure": "a calculated one from the Materials Project"}, "values": {"infrared_active_lines": 49, "strongest_line_cm-1": null, "as_calculated_for_the_unstable_structure": {"strongest_line_cm-1": 454, "its_intensity_km_per_mol": 483, "total_intensity_km_per_mol": 3688, "highest_polar_longitudinal_frequency_cm-1": 553, "lines": [{"frequency_cm-1": -57, "symmetry": "B1g", "relative_intensity": null, "raman_active": true, "kinetic_energy": "F 96%", "motion": "turns ZrF₈ groups"}, {"frequency_cm-1": -56, "symmetry": "B2u (∥ b)", "relative_intensity": 46, "raman_active": false, "kinetic_energy": "F 72%, Pb 24%"}, {"frequency_cm-1": -38, "symmetry": "B3g", "relative_intensity": null, "raman_active": true, "kinetic_energy": "Pb 53%, F 47%"}, {"frequency_cm-1": -32, "symmetry": "Au", "relative_intensity": null, "raman_active": false, "kinetic_energy": "Pb 54%, F 43%"}, {"frequency_cm-1": -18, "symmetry": "B1g", "relative_intensity": null, "raman_active": true, "kinetic_energy": "Pb 73%, F 25%"}, {"frequency_cm-1": 18, "symmetry": "B3g", "relative_intensity": null, "raman_active": true, "kinetic_energy": "Pb 48%, F 40%"}, {"frequency_cm-1": 28, "symmetry": "Au", "relative_intensity": null, "raman_active": false, "kinetic_energy": "Pb 78%, F 20%"}, {"frequency_cm-1": 33, "symmetry": "B2u (∥ b)", "relative_intensity": 0, "raman_active": false, "kinetic_energy": "F 80%, Pb 19%"}, {"frequency_cm-1": 35, "symmetry": "Ag", "relative_intensity": null, "raman_active": true, "kinetic_energy": "Pb 87%"}, {"frequency_cm-1": 37, "symmetry": "B3u (∥ a)", "relative_intensity": 0, "raman_active": false, "kinetic_energy": "Pb 98%"}, {"frequency_cm-1": 38, "symmetry": "B1u (∥ c)", "relative_intensity": 11, "raman_active": false, "kinetic_energy": "Pb 89%"}, {"frequency_cm-1": 41, "symmetry": "Au", "relative_intensity": null, "raman_active": false, "kinetic_energy": "F 74%, Pb 25%"}, {"frequency_cm-1": 41, "symmetry": "B3g", "relative_intensity": null, "raman_active": true, "kinetic_energy": "F 57%, Pb 34%"}, {"frequency_cm-1": 42, "symmetry": "B3u (∥ a)", "relative_intensity": 33, "raman_active": false, "kinetic_energy": "F 53%, Pb 36%"}, {"frequency_cm-1": 43, "symmetry": "Ag", "relative_intensity": null, "raman_active": true, "kinetic_energy": "Pb 79%"}, {"frequency_cm-1": 45, "symmetry": "Ag", "relative_intensity": null, "raman_active": true, "kinetic_energy": "Pb 69%, F 21%"}, {"frequency_cm-1": 47, "symmetry": "B2g", "relative_intensity": null, "raman_active": true, "kinetic_energy": "Pb 97%"}, {"frequency_cm-1": 48, "symmetry": "B1g", "relative_intensity": null, "raman_active": true, "kinetic_energy": "Pb 85%"}, {"frequency_cm-1": 49, "symmetry": "B2u (∥ b)", "relative_intensity": 17, "raman_active": false, "kinetic_energy": "Pb 66%, F 32%"}, {"frequency_cm-1": 53, "symmetry": "B1u (∥ c)", "relative_intensity": 10, "raman_active": false, "kinetic_energy": "Pb 77%"}, {"frequency_cm-1": 55, "symmetry": "B2g", "relative_intensity": null, "raman_active": true, "kinetic_energy": "Pb 94%"}, {"frequency_cm-1": 58, "symmetry": "B2g", "relative_intensity": null, "raman_active": true, "kinetic_energy": "Pb 89%"}, {"frequency_cm-1": 58, "symmetry": "Au", "relative_intensity": null, "raman_active": false, "kinetic_energy": "F 61%, Pb 25%"}, {"frequency_cm-1": 65, "symmetry": "Ag", "relative_intensity": null, "raman_active": true, "kinetic_energy": "Pb 81%, F 16%"}, {"frequency_cm-1": 71, "symmetry": "B3u (∥ a)", "relative_intensity": 4, "raman_active": false, "kinetic_energy": "Pb 75%, F 23%"}, {"frequency_cm-1": 72, "symmetry": "B2u (∥ b)", "relative_intensity": 22, "raman_active": false, "kinetic_energy": "F 85%"}, {"frequency_cm-1": 73, "symmetry": "B1g", "relative_intensity": null, "raman_active": true, "kinetic_energy": "F 68%, Pb 26%"}, {"frequency_cm-1": 79, "symmetry": "B3g", "relative_intensity": null, "raman_active": true, "kinetic_energy": "F 73%, Pb 27%"}, {"frequency_cm-1": 84, "symmetry": "B1g", "relative_intensity": null, "raman_active": true, "kinetic_energy": "F 86%"}, {"frequency_cm-1": 85, "symmetry": "B1u (∥ c)", "relative_intensity": 17, "raman_active": false, "kinetic_energy": "Pb 54%, F 28%, Zr 18%"}, {"frequency_cm-1": 87, "symmetry": "B1u (∥ c)", "relative_intensity": 8, "raman_active": false, "kinetic_energy": "F 55%, Pb 38%"}, {"frequency_cm-1": 91, "symmetry": "Ag", "relative_intensity": null, "raman_active": true, "kinetic_energy": "F 63%, Pb 25%"}, {"frequency_cm-1": 93, "symmetry": "B2u (∥ b)", "relative_intensity": 8, "raman_active": false, "kinetic_energy": "F 84%", "motion": "turns ZrF₈ groups"}, {"frequency_cm-1": 94, "symmetry": "B1u (∥ c)", "relative_intensity": 44, "raman_active": false, "kinetic_energy": "Pb 51%, F 42%"}, {"frequency_cm-1": 96, "symmetry": "B3u (∥ a)", "relative_intensity": 10, "raman_active": false, "kinetic_energy": "Pb 61%, F 34%"}, {"frequency_cm-1": 97, "symmetry": "B1g", "relative_intensity": null, "raman_active": true, "kinetic_energy": "F 87%"}, {"frequency_cm-1": 97, "symmetry": "B2g", "relative_intensity": null, "raman_active": true, "kinetic_energy": "Pb 76%, F 20%"}, {"frequency_cm-1": 98, "symmetry": "B2g", "relative_intensity": null, "raman_active": true, "kinetic_energy": "F 83%", "motion": "turns ZrF₈ groups"}, {"frequency_cm-1": 99, "symmetry": "Au", "relative_intensity": null, "raman_active": false, "kinetic_energy": "F 91%", "motion": "turns ZrF₈ groups"}, {"frequency_cm-1": 102, "symmetry": "B3g", "relative_intensity": null, "raman_active": true, "kinetic_energy": "F 59%, Pb 34%"}, {"frequency_cm-1": 104, "symmetry": "Ag", "relative_intensity": null, "raman_active": true, "kinetic_energy": "F 56%, Pb 26%, Zr 18%", "motion": "shifts ZrF₈ groups"}, {"frequency_cm-1": 107, "symmetry": "B3g", "relative_intensity": null, "raman_active": true, "kinetic_energy": "F 99%", "motion": "turns ZrF₈ groups"}, {"frequency_cm-1": 123, "symmetry": "B3u (∥ a)", "relative_intensity": 15, "raman_active": false, "kinetic_energy": "Pb 59%, F 35%"}, {"frequency_cm-1": 123, "symmetry": "Ag", "relative_intensity": null, "raman_active": true, "kinetic_energy": "F 62%, Pb 25%"}, {"frequency_cm-1": 124, "symmetry": "Au", "relative_intensity": null, "raman_active": false, "kinetic_energy": "F 84%"}, {"frequency_cm-1": 130, "symmetry": "B2g", "relative_intensity": null, "raman_active": true, "kinetic_energy": "Zr 53%, F 38%", "motion": "shifts ZrF₈ groups"}, {"frequency_cm-1": 133, "symmetry": "B3u (∥ a)", "relative_intensity": 1, "raman_active": false, "kinetic_energy": "F 58%, Zr 40%", "motion": "shifts ZrF₈ groups"}, {"frequency_cm-1": 144, "symmetry": "B1u (∥ c)", "relative_intensity": 3, "raman_active": false, "kinetic_energy": "F 69%, Pb 18%"}, {"frequency_cm-1": 152, "symmetry": "B2g", "relative_intensity": null, "raman_active": true, "kinetic_energy": "Zr 48%, F 42%", "motion": "shifts ZrF₈ groups"}, {"frequency_cm-1": 165, "symmetry": "Au", "relative_intensity": null, "raman_active": false, "kinetic_energy": "F 96%", "motion": "bends ZrF₈ groups"}, {"frequency_cm-1": 180, "symmetry": "B3g", "relative_intensity": null, "raman_active": true, "kinetic_energy": "F 93%", "motion": "bends ZrF₈ groups"}, {"frequency_cm-1": 187, "symmetry": "B2u (∥ b)", "relative_intensity": 1, "raman_active": false, "kinetic_energy": "F 98%", "motion": "bends ZrF₈ groups"}, {"frequency_cm-1": 189, "symmetry": "B1u (∥ c)", "relative_intensity": 3, "raman_active": false, "kinetic_energy": "F 94%", "motion": "bends ZrF₈ groups"}, {"frequency_cm-1": 190, "symmetry": "B1g", "relative_intensity": null, "raman_active": true, "kinetic_energy": "F 98%", "motion": "bends ZrF₈ groups"}, {"frequency_cm-1": 192, "symmetry": "Ag", "relative_intensity": null, "raman_active": true, "kinetic_energy": "F 97%", "motion": "bends ZrF₈ groups"}, {"frequency_cm-1": 197, "symmetry": "B3u (∥ a)", "relative_intensity": 1, "raman_active": false, "kinetic_energy": "F 95%", "motion": "bends ZrF₈ groups"}, {"frequency_cm-1": 204, "symmetry": "B2g", "relative_intensity": null, "raman_active": true, "kinetic_energy": "F 95%", "motion": "bends ZrF₈ groups"}, {"frequency_cm-1": 207, "symmetry": "B3u (∥ a)", "relative_intensity": 0, "raman_active": false, "kinetic_energy": "F 95%", "motion": "bends ZrF₈ groups"}, {"frequency_cm-1": 212, "symmetry": "B1g", "relative_intensity": null, "raman_active": true, "kinetic_energy": "F 99%", "motion": "bends ZrF₈ groups"}, {"frequency_cm-1": 215, "symmetry": "Ag", "relative_intensity": null, "raman_active": true, "kinetic_energy": "F 81%, Zr 18%", "motion": "bends ZrF₈ groups"}, {"frequency_cm-1": 218, "symmetry": "Au", "relative_intensity": null, "raman_active": false, "kinetic_energy": "F 97%", "motion": "bends ZrF₈ groups"}, {"frequency_cm-1": 218, "symmetry": "B2g", "relative_intensity": null, "raman_active": true, "kinetic_energy": "F 98%", "motion": "bends ZrF₈ groups"}, {"frequency_cm-1": 220, "symmetry": "B3g", "relative_intensity": null, "raman_active": true, "kinetic_energy": "F 99%", "motion": "bends ZrF₈ groups"}, {"frequency_cm-1": 222, "symmetry": "B2u (∥ b)", "relative_intensity": 3, "raman_active": false, "kinetic_energy": "F 98%", "motion": "bends ZrF₈ groups"}, {"frequency_cm-1": 228, "symmetry": "B1u (∥ c)", "relative_intensity": 0, "raman_active": false, "kinetic_energy": "F 99%", "motion": "bends ZrF₈ groups"}, {"frequency_cm-1": 248, "symmetry": "B3u (∥ a)", "relative_intensity": 44, "raman_active": false, "kinetic_energy": "F 75%, Zr 23%", "motion": "bends ZrF₈ groups"}, {"frequency_cm-1": 257, "symmetry": "B1u (∥ c)", "relative_intensity": 27, "raman_active": false, "kinetic_energy": "F 77%, Zr 21%", "motion": "bends ZrF₈ groups"}, {"frequency_cm-1": 259, "symmetry": "Ag", "relative_intensity": null, "raman_active": true, "kinetic_energy": "F 91%", "motion": "bends ZrF₈ groups"}, {"frequency_cm-1": 270, "symmetry": "B2u (∥ b)", "relative_intensity": 49, "raman_active": false, "kinetic_energy": "F 59%, Zr 39%", "motion": "bends ZrF₈ groups"}, {"frequency_cm-1": 270, "symmetry": "B3g", "relative_intensity": null, "raman_active": true, "kinetic_energy": "F 63%, Zr 36%", "motion": "bends ZrF₈ groups"}, {"frequency_cm-1": 270, "symmetry": "Ag", "relative_intensity": null, "raman_active": true, "kinetic_energy": "F 81%, Zr 17%"}, {"frequency_cm-1": 271, "symmetry": "B2g", "relative_intensity": null, "raman_active": true, "kinetic_energy": "F 99%", "motion": "bends ZrF₈ groups"}, {"frequency_cm-1": 272, "symmetry": "B3u (∥ a)", "relative_intensity": 19, "raman_active": false, "kinetic_energy": "F 75%, Zr 24%", "motion": "bends ZrF₈ groups"}, {"frequency_cm-1": 272, "symmetry": "Au", "relative_intensity": null, "raman_active": false, "kinetic_energy": "F 72%, Zr 27%", "motion": "bends ZrF₈ groups"}, {"frequency_cm-1": 273, "symmetry": "B1g", "relative_intensity": null, "raman_active": true, "kinetic_energy": "F 62%, Zr 35%", "motion": "bends ZrF₈ groups"}, {"frequency_cm-1": 278, "symmetry": "B2g", "relative_intensity": null, "raman_active": true, "kinetic_energy": "F 97%"}, {"frequency_cm-1": 283, "symmetry": "Au", "relative_intensity": null, "raman_active": false, "kinetic_energy": "F 94%", "motion": "bends ZrF₈ groups"}, {"frequency_cm-1": 285, "symmetry": "B1u (∥ c)", "relative_intensity": 39, "raman_active": false, "kinetic_energy": "F 76%, Zr 22%", "motion": "bends ZrF₈ groups"}, {"frequency_cm-1": 288, "symmetry": "B3g", "relative_intensity": null, "raman_active": true, "kinetic_energy": "F 99%", "motion": "bends ZrF₈ groups"}, {"frequency_cm-1": 294, "symmetry": "B1u (∥ c)", "relative_intensity": 11, "raman_active": false, "kinetic_energy": "F 76%, Zr 23%", "motion": "bends ZrF₈ groups"}, {"frequency_cm-1": 296, "symmetry": "B2u (∥ b)", "relative_intensity": 13, "raman_active": false, "kinetic_energy": "F 93%", "motion": "bends ZrF₈ groups"}, {"frequency_cm-1": 306, "symmetry": "Ag", "relative_intensity": null, "raman_active": true, "kinetic_energy": "F 85%", "motion": "bends ZrF₈ groups"}, {"frequency_cm-1": 306, "symmetry": "B1g", "relative_intensity": null, "raman_active": true, "kinetic_energy": "F 94%", "motion": "bends ZrF₈ groups"}, {"frequency_cm-1": 308, "symmetry": "B3u (∥ a)", "relative_intensity": 15, "raman_active": false, "kinetic_energy": "F 91%", "motion": "bends ZrF₈ groups"}, {"frequency_cm-1": 308, "symmetry": "B2g", "relative_intensity": null, "raman_active": true, "kinetic_energy": "F 93%", "motion": "bends ZrF₈ groups"}, {"frequency_cm-1": 309, "symmetry": "B1u (∥ c)", "relative_intensity": 20, "raman_active": false, "kinetic_energy": "F 84%, Zr 15%"}, {"frequency_cm-1": 311, "symmetry": "Ag", "relative_intensity": null, "raman_active": true, "kinetic_energy": "F 71%, Zr 28%", "motion": "bends ZrF₈ groups"}, {"frequency_cm-1": 317, "symmetry": "Au", "relative_intensity": null, "raman_active": false, "kinetic_energy": "F 99%", "motion": "bends ZrF₈ groups"}, {"frequency_cm-1": 325, "symmetry": "B2u (∥ b)", "relative_intensity": 8, "raman_active": false, "kinetic_energy": "F 100%", "motion": "bends ZrF₈ groups"}, {"frequency_cm-1": 329, "symmetry": "B1g", "relative_intensity": null, "raman_active": true, "kinetic_energy": "F 99%", "motion": "bends ZrF₈ groups"}, {"frequency_cm-1": 329, "symmetry": "B3u (∥ a)", "relative_intensity": 1, "raman_active": false, "kinetic_energy": "F 96%", "motion": "bends ZrF₈ groups"}, {"frequency_cm-1": 331, "symmetry": "B3g", "relative_intensity": null, "raman_active": true, "kinetic_energy": "F 99%", "motion": "bends ZrF₈ groups"}, {"frequency_cm-1": 331, "symmetry": "B2g", "relative_intensity": null, "raman_active": true, "kinetic_energy": "F 86%", "motion": "bends ZrF₈ groups"}, {"frequency_cm-1": 342, "symmetry": "B2g", "relative_intensity": null, "raman_active": true, "kinetic_energy": "F 93%", "motion": "bends ZrF₈ groups"}, {"frequency_cm-1": 343, "symmetry": "Ag", "relative_intensity": null, "raman_active": true, "kinetic_energy": "F 98%", "motion": "bends ZrF₈ groups"}, {"frequency_cm-1": 346, "symmetry": "B3u (∥ a)", "relative_intensity": 0, "raman_active": false, "kinetic_energy": "F 94%", "motion": "bends ZrF₈ groups"}, {"frequency_cm-1": 347, "symmetry": "B1u (∥ c)", "relative_intensity": 0, "raman_active": false, "kinetic_energy": "F 98%", "motion": "bends ZrF₈ groups"}, {"frequency_cm-1": 355, "symmetry": "B2u (∥ b)", "relative_intensity": 1, "raman_active": false, "kinetic_energy": "F 100%"}, {"frequency_cm-1": 359, "symmetry": "B2g", "relative_intensity": null, "raman_active": true, "kinetic_energy": "F 99%"}, {"frequency_cm-1": 360, "symmetry": "B3u (∥ a)", "relative_intensity": 5, "raman_active": false, "kinetic_energy": "F 98%", "motion": "bends ZrF₈ groups"}, {"frequency_cm-1": 363, "symmetry": "Ag", "relative_intensity": null, "raman_active": true, "kinetic_energy": "F 99%", "motion": "stretches Zr–F antisymmetrically"}, {"frequency_cm-1": 363, "symmetry": "Au", "relative_intensity": null, "raman_active": false, "kinetic_energy": "F 100%", "motion": "bends ZrF₈ groups"}, {"frequency_cm-1": 365, "symmetry": "B1g", "relative_intensity": null, "raman_active": true, "kinetic_energy": "F 100%", "motion": "stretches Zr–F antisymmetrically"}, {"frequency_cm-1": 370, "symmetry": "B3g", "relative_intensity": null, "raman_active": true, "kinetic_energy": "F 99%", "motion": "stretches Zr–F antisymmetrically"}, {"frequency_cm-1": 377, "symmetry": "B1u (∥ c)", "relative_intensity": 0, "raman_active": false, "kinetic_energy": "F 99%"}, {"frequency_cm-1": 390, "symmetry": "B2u (∥ b)", "relative_intensity": 2, "raman_active": false, "kinetic_energy": "F 99%", "motion": "stretches Zr–F antisymmetrically"}, {"frequency_cm-1": 390, "symmetry": "Ag", "relative_intensity": null, "raman_active": true, "kinetic_energy": "F 96%", "motion": "bends ZrF₈ groups"}, {"frequency_cm-1": 396, "symmetry": "B1g", "relative_intensity": null, "raman_active": true, "kinetic_energy": "F 99%", "motion": "stretches Zr–F antisymmetrically"}, {"frequency_cm-1": 398, "symmetry": "B2g", "relative_intensity": null, "raman_active": true, "kinetic_energy": "F 99%", "motion": "bends ZrF₈ groups"}, {"frequency_cm-1": 401, "symmetry": "B1u (∥ c)", "relative_intensity": 30, "raman_active": false, "kinetic_energy": "F 91%", "motion": "bends ZrF₈ groups"}, {"frequency_cm-1": 403, "symmetry": "Au", "relative_intensity": null, "raman_active": false, "kinetic_energy": "F 88%", "motion": "stretches Zr–F antisymmetrically"}, {"frequency_cm-1": 404, "symmetry": "B3u (∥ a)", "relative_intensity": 0, "raman_active": false, "kinetic_energy": "F 98%", "motion": "bends ZrF₈ groups"}, {"frequency_cm-1": 407, "symmetry": "B3g", "relative_intensity": null, "raman_active": true, "kinetic_energy": "F 91%", "motion": "stretches Zr–F antisymmetrically"}, {"frequency_cm-1": 414, "symmetry": "B1u (∥ c)", "relative_intensity": 32, "raman_active": false, "kinetic_energy": "F 86%", "motion": "stretches Zr–F antisymmetrically"}, {"frequency_cm-1": 420, "symmetry": "Ag", "relative_intensity": null, "raman_active": true, "kinetic_energy": "F 83%, Zr 16%", "motion": "stretches Zr–F antisymmetrically"}, {"frequency_cm-1": 439, "symmetry": "Au", "relative_intensity": null, "raman_active": false, "kinetic_energy": "F 84%, Zr 16%", "motion": "stretches Zr–F antisymmetrically"}, {"frequency_cm-1": 439, "symmetry": "B3g", "relative_intensity": null, "raman_active": true, "kinetic_energy": "F 81%, Zr 19%", "motion": "stretches Zr–F antisymmetrically"}, {"frequency_cm-1": 441, "symmetry": "B3u (∥ a)", "relative_intensity": 80, "raman_active": false, "kinetic_energy": "F 84%, Zr 16%", "motion": "stretches Zr–F antisymmetrically"}, {"frequency_cm-1": 451, "symmetry": "B1g", "relative_intensity": null, "raman_active": true, "kinetic_energy": "F 77%, Zr 23%", "motion": "stretches Zr–F antisymmetrically"}, {"frequency_cm-1": 453, "symmetry": "Ag", "relative_intensity": null, "raman_active": true, "kinetic_energy": "F 83%, Zr 17%", "motion": "stretches Zr–F antisymmetrically"}, {"frequency_cm-1": 454, "symmetry": "B2u (∥ b)", "relative_intensity": 100, "raman_active": false, "kinetic_energy": "F 77%, Zr 23%", "motion": "stretches Zr–F antisymmetrically"}, {"frequency_cm-1": 468, "symmetry": "B2g", "relative_intensity": null, "raman_active": true, "kinetic_energy": "F 69%, Zr 30%", "motion": "stretches Zr–F antisymmetrically"}, {"frequency_cm-1": 471, "symmetry": "B3u (∥ a)", "relative_intensity": 3, "raman_active": false, "kinetic_energy": "F 72%, Zr 26%", "motion": "stretches Zr–F antisymmetrically"}, {"frequency_cm-1": 481, "symmetry": "B1u (∥ c)", "relative_intensity": 0, "raman_active": false, "kinetic_energy": "F 86%", "motion": "stretches Zr–F antisymmetrically"}, {"frequency_cm-1": 505, "symmetry": "B2g", "relative_intensity": null, "raman_active": true, "kinetic_energy": "F 87%", "motion": "stretches Zr–F"}, {"frequency_cm-1": 540, "symmetry": "B1u (∥ c)", "relative_intensity": 0, "raman_active": false, "kinetic_energy": "F 96%", "motion": "stretches Zr–F"}, {"frequency_cm-1": 545, "symmetry": "B3u (∥ a)", "relative_intensity": 5, "raman_active": false, "kinetic_energy": "F 98%", "motion": "stretches Zr–F"}, {"frequency_cm-1": 548, "symmetry": "Ag", "relative_intensity": null, "raman_active": true, "kinetic_energy": "F 98%", "motion": "stretches Zr–F"}, {"frequency_cm-1": 551, "symmetry": "B2g", "relative_intensity": null, "raman_active": true, "kinetic_energy": "F 88%", "motion": "stretches Zr–F"}]}}, "ground_state": {"method": "r²SCAN", "program": "dft", "energy_above_hull_meV_per_atom": 4, "magnetic_order": "none"}, "notes_on_the_results": {"notes": ["The second strongest line, at 441 cm⁻¹, is 80% as strong as the strongest, so a small error could make them change places. No line or strength counts as a value, since the structure is unstable.", "The Born charges, as means over directions and each element's atoms, are 3.33 for Pb, 4.71 for Zr and −1.42 for F. A line's dipole needn't follow from the mean Born charges, since their principal values run from −2.04 to −0.70 for F.", "An imaginary frequency means that in r²SCAN the crystal would distort along that vibration. Moving the atoms along the vibration at 57i cm⁻¹ would lower the space group to P2_1/c.", "The remaining notes are on the crystal's structure and ground state.", "The ground state's band edges weren't searched for again with spin–orbit coupling, so its gap with that may be too wide."]}, "run_times": {"this_property": ["r²SCAN DFPT Γ-point phonons, permittivity and Born charges with their ground state (44 atoms, 16 k-points, further k-points of its own for the field's response): 4.3 min on 16 vCPUs (Intel Xeon)."]}}